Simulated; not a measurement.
{"formula": "CsNb3SBr7", "space_group": "P2_1/c", "property": "electric field gradients and quadrupole couplings", "method": {"name": "r²SCAN+rVV10", "program": "dft", "known_error": "In our tests on 74 crystals, 83 quadrupole couplings of various elements lay typically 10% from the measured ones, and within 25% four times in five, though small ones can be far off."}, "notes": ["The gradients are for atoms at rest. Vzz is the tensor's principal value of largest size. A coupling is the size of eQVzz/h, for the isotope's tabulated quadrupole moment Q (Stone, IAEA, INDC(NDS)-0833, 2021). A site's number counts its element's sites in the structure's order."], "caution": "Some of these results are doubtful; see the notes after them.", "structure": {"cell": {"a": 9.866, "b": 18.858, "c": 7.082, "beta": 98.31}, "sites": [["Cs", "4e", 0.1124, 0.0918, 0.2719], ["Nb", "4e", 0.168, 0.6677, 0.7827], ["Nb", "4e", 0.4244, 0.6699, 0.037], ["Nb", "4e", 0.4247, 0.6697, 0.635], ["S", "4e", 0.3265, 0.7369, 0.3158], ["Br", "4e", 0.03, 0.7498, 0.5045], ["Br", "4e", 0.0741, 0.0946, 0.766], ["Br", "4e", 0.2331, 0.5756, 0.0499], ["Br", "4e", 0.2361, 0.5742, 0.5463], ["Br", "4e", 0.3553, 0.2497, 0.872], ["Br", "4e", 0.4362, 0.0807, 0.6356], ["Br", "4e", 0.458, 0.0959, 0.1402]], "relaxed_in": "r²SCAN+rVV10", "starting_structure": "a calculated one from the Materials Project"}, "values": {"sites": {"Cs": {"Vzz_1e21_V_per_m2": -5.67, "asymmetry": 0.05, "isotope": "133Cs", "quadrupole_coupling_size_MHz": 0.47, "highest_NQR_line_MHz": 0.101}, "Nb1": {"Vzz_1e21_V_per_m2": -11.7, "asymmetry": 0.03, "isotope": "93Nb", "quadrupole_coupling_size_MHz": 90.9, "highest_NQR_line_MHz": 15.1}, "Nb2": {"Vzz_1e21_V_per_m2": -4.24, "asymmetry": 0.37, "isotope": "93Nb", "quadrupole_coupling_size_MHz": 32.8, "highest_NQR_line_MHz": 5.41}, "Nb3": {"Vzz_1e21_V_per_m2": -4.43, "asymmetry": 0.37, "isotope": "93Nb", "quadrupole_coupling_size_MHz": 34.3, "highest_NQR_line_MHz": 5.65}, "S": {"Vzz_1e21_V_per_m2": 3.77, "asymmetry": 0.12, "isotope": "33S", "quadrupole_coupling_size_MHz": 6.32, "highest_NQR_line_MHz": 3.17}, "Br1": {"Vzz_1e21_V_per_m2": 18.4, "asymmetry": 0.64, "Vzz_axis": "at 30° to its shortest bond (to Nb)", "isotope": "79Br", "quadrupole_coupling_size_MHz": 137, "highest_NQR_line_MHz": 73.2}, "Br2": {"Vzz_1e21_V_per_m2": 20.2, "asymmetry": 0.07, "Vzz_axis": "towards a neighbouring Nb", "isotope": "79Br", "quadrupole_coupling_size_MHz": 151, "highest_NQR_line_MHz": 75.4}, "Br3": {"Vzz_1e21_V_per_m2": -15.7, "asymmetry": 0.82, "Vzz_axis": "at 89° to its shortest bond (to Nb)", "isotope": "79Br", "quadrupole_coupling_size_MHz": 117, "highest_NQR_line_MHz": 64.7}, "Br4": {"Vzz_1e21_V_per_m2": -16.0, "asymmetry": 0.83, "Vzz_axis": "at 89° to its shortest bond (to Nb)", "isotope": "79Br", "quadrupole_coupling_size_MHz": 119, "highest_NQR_line_MHz": 66.1}, "Br5": {"Vzz_1e21_V_per_m2": -26.3, "asymmetry": 0.54, "Vzz_axis": "at 83° to its shortest bond (to Nb)", "isotope": "79Br", "quadrupole_coupling_size_MHz": 196, "highest_NQR_line_MHz": 103}, "Br6": {"Vzz_1e21_V_per_m2": -20.1, "asymmetry": 0.57, "Vzz_axis": "at 88° to its shortest bond (to Nb)", "isotope": "79Br", "quadrupole_coupling_size_MHz": 150, "highest_NQR_line_MHz": 79.2}, "Br7": {"Vzz_1e21_V_per_m2": -24.0, "asymmetry": 0.38, "Vzz_axis": "at 88° to its shortest bond (to Nb)", "isotope": "79Br", "quadrupole_coupling_size_MHz": 179, "highest_NQR_line_MHz": 91.8}}}, "measured": ["The measured quadrupole coupling of its Cs atoms is about 0.25 MHz, for ¹³³Cs, at room temperature, by magic-angle-spinning NMR, on a polycrystal (Grahlow et al., arXiv:2401.12062, 2024)."], "ground_state": {"method": "r²SCAN+rVV10", "program": "dft", "energy_above_hull_meV_per_atom": 0, "magnetic_order": "none"}, "notes_on_the_results": {"notes": ["By Löwdin's projections, Br2's p orbital along the axis of Vzz holds 1.71 electrons, and the two across it 1.86 each on average; Br5's p orbital along the axis of Vzz holds 1.89 electrons, and the two across it 1.69 each on average; Br7's p orbital along the axis of Vzz holds 1.92 electrons, and the two across it 1.73 each on average. These counts move charge from anions to cations, so they compare only between sites with like neighbours, and to about 0.03 electron. In our tests such counts followed large changes of a gradient, but not always those of about 10%.", "At Cs, Nb1, Nb2, Nb3 and S, a coarser mesh of k-points may change the gradient by up to a quarter, or by 0.04 × 10²¹ V/m² where it is small.", "Where the asymmetry is near 1, Vzz's sign and axis say little.", "The remaining notes are on the crystal's structure and ground state.", "The ground state's bands, in r²SCAN+rVV10, touch or overlap only slightly, and that functional can close a real gap."]}, "run_times": {"this_property": ["r²SCAN+rVV10 single point with electric field gradients, 2 runs (48 atoms): 34 s (48 k-points) and 61 s (80 k-points) on 16 vCPUs (AMD EPYC).", "r²SCAN+rVV10 single point (48 atoms, 80 k-points): 1.8 min on 16 vCPUs (AMD EPYC).", "Together these used 55 vCPU-minutes."]}}